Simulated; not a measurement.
{"formula": "SrRh6Sb3As", "space_group": "P-6m2", "property": "plasma frequency and Fermi velocity", "method": {"name": "r²SCAN", "program": "The DFT code and BoltzTraP2 26.3.1", "known_error": "In our tests on 28 metals, its plasma frequencies missed the measured ones by 13% in the median and were mostly too high, most of all in the magnets Fe and FeSn, at 1.7 and 2.6 times the measured."}, "notes": ["BoltzTraP2 interpolated the bands from 612 irreducible k-points. The sums over the Fermi surface are at 300 K, without spin–orbit coupling. The plasma frequency is Drude's, unscreened. All electrons are taken to have one mean free path λ, which isn't calculated. Correlations that make electrons heavier are left out."], "values": {"plasma_frequency_eV": 3.16, "rms_fermi_velocity_1e5_m_per_s": 3.52, "resistivity_times_mean_free_path_1e-16_ohm_m2": 19.0, "lowest_plasma_frequency_eV": 3.07, "highest_plasma_frequency_eV": 3.2, "resistivity_times_mean_free_path_along_best_axis_1e-16_ohm_m2": 18.8, "resistivity_times_mean_free_path_along_worst_axis_1e-16_ohm_m2": 19.2}, "structure": {"cell": {"a": 7.515, "c": 3.987}, "sites": [["Sr", "1a", 0, 0, 0], ["Rh", "3j", 0.5286, 0.4714, 0], ["Rh", "3k", 0.2083, 0.7917, 0.5], ["Sb", "3k", 0.809, 0.191, 0.5], ["As", "1c", "1/3", "2/3", 0]], "relaxed_in": "r²SCAN", "starting_structure": "a calculated one from the Open Quantum Materials Database"}, "ground_state": {"method": "r²SCAN", "program": "dft", "energy_above_hull_meV_per_atom": 26, "magnetic_order": "none"}, "notes_on_the_results": {"notes": ["The plasma frequency is 3.20 eV in the ab plane and 3.07 along c, with a root mean square of 3.16. On their own k-mesh, these sums have 0.55 states per eV and atom at the Fermi level.", "The resistivity times λ is 18.8 × 10⁻¹⁶ Ω m² in the ab plane and 19.2 along c, with a harmonic mean of 19.0."]}, "run_times": {"this_property": ["r²SCAN single point with band energies (11 atoms, 270 k-points, bands at 49 k-points): 31 s on 4 vCPUs (AMD EPYC).", "r²SCAN single point with band energies, 6 runs (11 atoms, 270 k-points): from 15 s (bands at 108 k-points) to 41 s (bands at 612 k-points) on 16 vCPUs (AMD EPYC), summing to 3.1 min.", "BoltzTraP2, band interpolation and Boltzmann transport, 4 runs (11 atoms, 4 bands): from 2 s (49 irreducible k-points) to 5 s (612 irreducible k-points) on 4 vCPUs (AMD EPYC), summing to 12 s.", "Together these used 52 vCPU-minutes."]}}